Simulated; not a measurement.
{"formula": "HfC", "space_group": "Fm-3m", "property": "a first look at the mean thermal expansion and, from orthorhombic up, each axis's", "method": {"name": "quasi-harmonic phonons in a learned potential, starting from the crystal as relaxed in r²SCAN", "program": "the learned potential PET-OMat", "settings": {"potential": "PET-OMat"}, "run_in": "PET-OMat", "by_quantity": ["bulk modulus: PET-OMat, Reuss's bound at 300 K, on a structure that the potential relaxed and DFT didn't", "Grüneisen parameter, linear thermal expansion: PET-OMat, quasi-harmonic to first order, on a structure that the potential relaxed and DFT didn't, at 300 K", "heat capacity: PET-OMat, quasi-harmonic to first order, at constant pressure, on a structure that the potential relaxed and DFT didn't, at 300 K", "mean linear thermal expansion: PET-OMat, quasi-harmonic to first order, on a structure that the potential relaxed and DFT didn't"], "in_general": "The potential, not DFT, relaxes the crystal, whose phonons are calculated with it pulled and pushed. Grüneisen's relation gives the expansion, at the volume of 0 K. A potential's phonons can change erratically with strain. Which axis expands most is often wrong. The potential gives the forces and stresses. Our own scripts relax the crystal and take its compliance and force constants by finite differences, phonopy interpolates those, and the scripts sum over the modes.", "caveats": ["This first-order formula was chosen here over the full quasi-harmonic one because it matched measured expansions better, and this crystal may have been among those compared."]}, "notes": ["Thermal expansion, quasi-harmonic to first order, in the learned potential PET-OMat, which learned PBE. The potential itself relaxed the crystal, to 12.52 Å³ per atom, and every value here is for that structure, which DFT didn't relax. The phonons are on a dense mesh, with the crystal pulled and pushed a little. It leaves out electrons, spins, defects, melting and other changes of phase, and any anharmonicity beyond the modes' shift with strain."], "values": {"mean_linear_thermal_expansion_at_300_K_by_a_learned_potential_in_10⁻⁶/K": 6.4, "mean_linear_thermal_expansion_from_300_to_1000_K_by_a_learned_potential_in_10⁻⁶/K": 7.5, "mean_Grüneisen_parameter_at_300_K_by_a_learned_potential": 1.75, "thermal_pressure_coefficient_at_300_K_by_a_learned_potential_in_MPa/K": 4.44, "Reuss_bulk_modulus_at_300_K_by_a_learned_potential_in_GPa": "231.2 (and 235.6 at 0 K without vibrations)", "heat_capacity_at_constant_pressure_at_300_K_by_a_learned_potential_in_J/(K·mol_of_atoms)": 19.4, "thermal_expansion_along_a_at_300_K_by_a_learned_potential_in_10⁻⁶/K": 6.4, "thermal_expansion_along_b_at_300_K_by_a_learned_potential_in_10⁻⁶/K": 6.4, "thermal_expansion_along_c_at_300_K_by_a_learned_potential_in_10⁻⁶/K": 6.4}, "structure": {"cell": {"a": 4.641}, "sites": [["Hf", "4a", 0, 0, 0], ["C", "4b", 0.5, 0.5, 0.5]], "relaxed_in": "r²SCAN", "starting_structure": "a calculated one from the Materials Project"}, "notes_on_the_results": {"notes": ["At 300 K the mean linear coefficient is 6.4 × 10⁻⁶/K. The mean coefficient is 3.1 at 100 K, 5.2 at 200 K, 7.0 at 400 K, 7.3 at 500 K, 7.7 at 700 K, 7.9 at 1000 K and 7.9 at 1300 K, and averages 7.5 from 300 to 1000 K. The modes and the stiffness are kept as at 0 K, so a real crystal's coefficient usually rises further when hot.", "At 300 K the coefficient is the mean Grüneisen parameter, 1.75, times the heat capacity, 2.53 J/(K cm³), over three times the bulk modulus, 232.9 GPa by Reuss's bound, all at the volume that zero-point motion gives at 0 K. The first two multiply to the thermal pressure coefficient, by which the pressure rises at fixed volume: 4.44 MPa/K.", "The lower half of the modes, at 150 cm⁻¹ on average and with 99% of their kinetic energy on Hf, have a Grüneisen parameter of 1.83, and add 4.1 × 10⁻⁶/K to the mean coefficient. For the upper half (545 cm⁻¹, 99% on C) those are 1.63 and 2.2.", "Zero-point motion changes the static crystal's volume by +0.57%, and warming to 300 K by a further +0.34%. That takes the bulk modulus from the static crystal's 235.6 GPa to 231.2. The heat capacity at 300 K is 19.2 J/(K·mol of atoms) at constant volume, and 19.4 at constant pressure."]}, "run_times": {"this_calculation": ["The learned potential PET-OMat, relaxation (2 atoms): 8 s on 4 vCPUs (AMD EPYC).", "The learned potential PET-OMat, relaxation, and quasi-harmonic phonons in supercells (2-atom unit cell): 29 s on 4 vCPUs (AMD EPYC).", "Together these used 2.5 vCPU-minutes."]}}